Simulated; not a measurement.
{"formula": "Y6C3TeS2", "space_group": "C2/m", "property": "plasma frequency and Fermi velocity", "method": {"name": "r²SCAN", "program": "The DFT code and BoltzTraP2 26.3.1", "known_error": "In our tests on 28 metals, its plasma frequencies missed the measured ones by 13% in the median and were mostly too high, most of all in the magnets Fe and FeSn, at 1.7 and 2.6 times the measured."}, "caution": "Some of these results are doubtful; see the notes after them.", "structure": {"cell": {"a": 17.083, "b": 3.771, "c": 7.879, "beta": 106.78}, "sites": [["Y", "4i", 0.1602, 0, 0.1038], ["Y", "4i", 0.1811, 0, 0.564], ["Y", "4i", 0.4886, 0, 0.7859], ["C", "2a", 0, 0, 0], ["C", "4i", 0.3313, 0, 0.671], ["Te", "2c", 0, 0, 0.5], ["S", "4i", 0.3326, 0, 0.1657]], "relaxed_in": "r²SCAN", "starting_structure": "a calculated one from the Alexandria database"}, "values": {"plasma_frequency_eV": null, "rms_fermi_velocity_1e5_m_per_s": null, "resistivity_times_mean_free_path_1e-16_ohm_m2": null}, "ground_state": {"method": "r²SCAN", "program": "dft", "energy_above_hull_meV_per_atom": 42, "magnetic_order": "none"}, "notes_on_the_results": {"notes": ["BoltzTraP2 interpolated the bands from 614 irreducible k-points. The sums over the Fermi surface are at 300 K, without spin–orbit coupling. The plasma frequency is Drude's, unscreened. All electrons are taken to have one mean free path λ, which isn't calculated. Correlations that make electrons heavier are left out. The figures below failed a check, so they are only a guide, and aren't given as values.", "The plasma frequency is 0.57 eV along b, 0.42 normal to the ab plane and 0.35 along a, with a root mean square of 0.45. The root-mean-square velocity is 3.15 × 10⁵ m/s. On their own k-mesh, these sums have 0.016 states per eV and atom at the Fermi level.", "The resistivity times λ is 544 × 10⁻¹⁶ Ω m² along b, 863 normal to the ab plane and 1200 along a, with a harmonic mean of 783. A product of over 999 isn't given as a value, since it is only rough, and the k-mesh's noise can make it far too low.", "With under 0.02 states per eV and atom at the Fermi level the sums are unsure, since the k-meshes may miss or misjudge such small pockets of carriers.", "The remaining notes are on the crystal's structure and ground state.", "The ground state's bands, in r²SCAN, touch or overlap only slightly, and that functional can close a real gap."]}, "run_times": {"this_property": ["r²SCAN single point with band energies, 5 runs (12 atoms, 192 k-points): from 12 s (bands at 86 k-points) to 23 s (bands at 614 k-points) on 16 vCPUs (AMD EPYC), summing to 81 s.", "BoltzTraP2, band interpolation and Boltzmann transport, 3 runs (12 atoms, 5 bands): from 3 s (86 irreducible k-points) to 3 s (614 irreducible k-points) on 4 vCPUs (AMD EPYC), summing to 9 s.", "Together these used 22 vCPU-minutes."]}}